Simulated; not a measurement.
{"formula": "AgAlMo2O8", "space_group": "C2/c", "property": "spin–orbit splittings at the band edges", "method": {"name": "r²SCAN with spin–orbit coupling", "program": "dft", "known_error": "In our tests on 11 semiconductors with no atom heavier than tellurium, r²SCAN's split-off energies were typically 5% under the measured ones (in Carrier and Wei, arXiv:cond-mat/0403409), while its gaps are usually too narrow, and its spin splittings have had only one test against measurement (Sakano et al., arXiv:1205.3005)."}, "notes": ["The bands, and so the gap, were made self-consistent with spin–orbit coupling, with no atom moved.", "The crystal has an inversion, which with time reversal keeps every level twofold, so no band's spins are split.", "Coordinates of k are in the reciprocal axes of the conventional cell.", "The remaining notes are on the crystal's structure and ground state.", "r²SCAN puts Cu's and Ag's filled d levels too high, so such a compound's gap is typically 0.8 to 1.5 eV too narrow, and can close."], "values": {"r²SCAN_gap_without_the_coupling_eV": 3.14, "r²SCAN_gap_with_the_coupling_eV": 3.09, "valence_top_at": "near k = (1, 0.3, 0)", "conduction_bottom_at": "near k = (0.79, 0, 0.23)", "valence_spin_splitting_meV": 0, "valence_spin_splitting_coefficient_α_eV_Å": 0, "conduction_spin_splitting_meV": 0, "conduction_spin_splitting_coefficient_α_eV_Å": 0}, "structure": {"cell": {"a": 9.641, "b": 5.172, "c": 13.609, "beta": 90.34}, "sites": [["Ag", "4e", 0, 0.0703, 0.25], ["Al", "4a", 0, 0, 0], ["Mo", "8f", 0.1732, 0.4637, 0.885], ["O", "8f", 0.0675, 0.1753, 0.8871], ["O", "8f", 0.0983, 0.3022, 0.4622], ["O", "8f", 0.1541, 0.107, 0.0743], ["O", "8f", 0.1736, 0.4079, 0.2681]], "relaxed_in": "r²SCAN", "starting_structure": "a guess, made by putting other elements into another crystal's structure, and relaxing or resizing it with learned potentials"}, "ground_state": {"method": "r²SCAN", "program": "dft", "energy_above_hull_meV_per_atom": 1, "magnetic_order": "none"}, "notes_on_the_results": {"notes": ["Without the coupling, neither edge is a threefold level that lies clear of the other bands, so no split-off energy is given."]}, "run_times": {"this_property": ["r²SCAN+SOC single point with band energies (24 atoms, 30 k-points, with a search for the band edges over many further k-points): 33 s on 16 vCPUs (AMD EPYC)."]}}